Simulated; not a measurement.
{"formula": "GeSb4S7", "space_group": "P2_1/m", "property": "band gap under pressure", "method": {"name": "r²SCAN+rVV10, from cells of slightly less and more volume with the shape and atoms relaxed, at 0 K", "program": "dft", "known_error": "In our tests of r²SCAN on nine mostly stiff crystals without moments, the gap's dE/d ln V was on average 1.0 eV from the measured one and its dE/dP 7 meV per GPa, though a soft crystal's error per GPa can be many times that."}, "notes": ["Its molecules, chains or layers are only weakly bound to one another, so the modulus, and any slope per GPa, is rough.", "The slopes leave out spin–orbit coupling, which can change them.", "The remaining notes are on the crystal's structure and ground state.", "The gap in r²SCAN+rVV10 is typically 20 to 30% too narrow, by our tests."], "caution": "Some of these results are doubtful; see the notes after them.", "structure": {"cell": {"a": 11.343, "b": 3.814, "c": 13.97, "beta": 104.97}, "sites": [["Ge", "2e", 0.1377, 0.25, 0.2924], ["Sb", "2e", 0.4245, 0.25, 0.8759], ["Sb", "2e", 0.555, 0.25, 0.613], ["Sb", "2e", 0.8378, 0.25, 0.0272], ["Sb", "2e", 0.8479, 0.25, 0.4515], ["S", "2e", 0.0099, 0.25, 0.6088], ["S", "2e", 0.026, 0.25, 0.8923], ["S", "2e", 0.261, 0.25, 0.4617], ["S", "2e", 0.3926, 0.25, 0.0434], ["S", "2e", 0.5409, 0.25, 0.3172], ["S", "2e", 0.7386, 0.25, 0.7524], ["S", "2e", 0.7467, 0.25, 0.1744]], "relaxed_in": "r²SCAN+rVV10", "starting_structure": "a guess, made by putting other elements into another crystal's structure, and relaxing or resizing it with learned potentials"}, "values": {"gap_slope_with_pressure_meV_per_GPa": -47.3, "gap_slope_with_log_volume_eV": 1.18, "least_direct_gap_slope_with_log_volume_eV": 0.67, "hydrostatic_bulk_modulus_GPa": 24.9}, "ground_state": {"method": "r²SCAN+rVV10", "program": "dft", "energy_above_hull_meV_per_atom": 25, "band_gap_eV": 1.24, "band_gap_with_spin_orbit_eV": 1.21, "magnetic_order": "none"}, "notes_on_the_results": {"notes": ["With 2% less and more volume (steps of 0.02 in ln V), and the shape and atoms relaxed, the pressure changes by +0.54 and −0.45 GPa, which is a bulk modulus of 24.9 GPa. Each 1% of volume changes a by 0.33%, b by 0.08% and c by 0.57%, and the angles too.", "The r²SCAN+rVV10 gap changes by −25 meV when squeezed and by +22 meV when stretched, so dE/d ln V is 1.18 eV and dE/dP is −47.3 meV per GPa.", "The least direct gap changes by −14 meV when squeezed and by +12 meV when stretched, so its dE/d ln V is 0.67 eV and its dE/dP is −26.8 meV per GPa.", "A slope of under 1 eV in the volume is within the method's error, so even its sign is unsure.", "The remaining notes are on the crystal's structure and ground state.", "Learned potentials relaxed some other structures of this formula and put them higher, and DFT didn't calculate them, so one may still be lower."]}, "run_times": {"this_property": ["r²SCAN+rVV10 relaxation in a fixed cell, 9 runs (24 atoms, 72 k-points): from 26 s (3 steps) to 81 s (6 steps) on 16 vCPUs (AMD EPYC), summing to 7.5 min.", "r²SCAN+rVV10 single point with band energies, 3 runs (24 atoms, 18 k-points): from 11 s (bands at 29 k-points) to 15 s (bands at 54 k-points) on 16 vCPUs (AMD EPYC), summing to 40 s.", "Together these used 2.2 vCPU-hours."]}}